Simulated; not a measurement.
{"formula": "LaScTe2", "space_group": "R3m", "property": "magnetic ground state among collinear orders", "method": {"name": "r²SCAN+rVV10", "program": "dft", "known_error": "On metals with no moment on V to Ni or in an f shell in our tests, it told rightly whether a magnet has a net moment or is an antiferromagnet in 4 of 7, gave moments to 7 of 18 that have no magnetic order, and made weak magnets' moments several times too large. Its competing phases and elements may have used any of our builds. Put on one zero, their energies agreed within 0.13 meV per atom in nine of ten, but about one magnetic run in fifty ended in another state."}, "notes": ["The moments are spins alone, and a site's is that within a sphere whose radius is about 0.4 of its atom's shortest bond.", "The values with spin–orbit coupling rest on a further run, with no atom moved and the spins started along c. All the others leave it out."], "caution": "Some of these results are doubtful; see the notes after them.", "values": {"magnetic_order": "antiferromagnetic", "kind_of_order_is_decided_in_this_method": false, "net_moment_μB_per_formula_unit": 0.0, "site_moments_μB": {"La": [0.11, -0.11], "Sc": [0.13, -0.13]}, "with_spin_orbit": {"sizes_of_spin_moments_μB": {"Sc": 0.15}}, "without_it_on_the_same_k_points": {"sizes_of_spin_moments_μB": {"Sc": 0.15}}, "list_of_orders": [{"order": "the ground state's order (spins opposed in all of the Sc–Sc pairs at 7.94 Å)", "energy_meV_per_magnetic_atom": -1.3}, {"order": "no moments", "energy_meV_per_magnetic_atom": 0}]}, "structure": {"cell": {"a": 4.231, "c": 22.678}, "sites": [["La", "3a", 0, 0, 0], ["Sc", "3a", 0, 0, 0.1733], ["Te", "3a", 0, 0, 0.5751], ["Te", "3a", 0, 0, 0.7633]], "relaxed_in": "r²SCAN+rVV10", "starting_structure": "a calculated one from the Alexandria database"}, "ground_state": {"method": "r²SCAN+rVV10", "program": "dft", "energy_above_hull_meV_per_atom": 38}, "notes_on_the_results": {"notes": ["By their coarse meshes of k-points, the list's energies can be several meV off.", "The magnetic order is undecided, since the lowest states are too close to rank with confidence. The values are for one of them. Spins are parallel out to 4.23 Å, and opposed in all of the La–Sc pairs at 4.37 Å and in none at 5.78 Å. The spins form (001) layers 3.6 to 3.9 Å apart, two up and two down. The pairs that Te bridges at over 140° are La–Te–Sc at 6.09 Å (172°), all opposed. Only some starts reach its moments, and DFT often gives such a metal moments that the real one lacks, so this one's may not be real.", "This is the lowest state found from six collinear starts. The list's distances and energies, per La or Sc atom, are from rougher runs with fewer k-points, on the structure relaxed from parallel spins. With the full k-points, and relaxed only where that promised a gain, this state lies 1.5 meV per La or Sc atom below the state without moments. Relaxing this order promised next to no gain, so its structure is the one to which the parallel start relaxed."]}}